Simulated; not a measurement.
{"formula": "Ba3(PO4)2", "space_group": "R-3m", "property": "point defect", "of": {"defect": "C on O's site", "site": ["O", "6c", 0, 0, 0.3345]}, "method": {"name": "r²SCAN supercell at one k-point, searched from several starting structures in PBEsol, corrected for its size, and set against HSE06's band edges", "program": "VASP 6.6.1, with our DFT code for the band edges and the permittivity, and pydefect 0.10.1 for the correction", "known_error": "Twenty-four acceptors' levels were 0.26 eV from measured ones on average, and mostly too deep; formation energies were 0.5 eV off for Schottky and Frenkel pairs, nearly all in halides, and a like calculation of neutral oxygen vacancies was 0.8 eV off."}, "notes": ["The remaining notes are on the crystal's structure and ground state.", "The gap in r²SCAN is typically 20 to 30% too narrow, by our tests."], "caution": "Some of these results are doubtful; see the notes after them.", "values": {"stable_charges": null, "transition_levels": null, "formation_energy_with_fermi_level_at_valence_band_top_eV": null, "formation_energy_with_fermi_level_in_mid_gap_eV": null}, "structure": {"cell": {"a": 5.613, "c": 21.063}, "sites": [["Ba", "3a", 0, 0, 0], ["Ba", "6c", 0, 0, 0.2088], ["P", "6c", 0, 0, 0.4075], ["O", "6c", 0, 0, 0.3345], ["O", "18h", 0.1501, 0.8499, 0.5674]], "relaxed_in": "r²SCAN", "starting_structure": "a measured one from the Crystallography Open Database"}, "ground_state": {"method": "r²SCAN", "program": "our DFT code", "energy_above_hull_meV_per_atom": 0, "magnetic_order": "none"}, "notes_on_the_results": {"notes": ["Charges from +4 to −2 were calculated, in a supercell of 52 atoms whose images lie 9.6 Å apart. There, at one mean-value k-point, away from Γ, VASP relaxed 24 defect structures with PBEsol, and then, with r²SCAN, the best at each charge that the defect held. A relaxation stops, often at its first step in the second functional, once it is predicted to gain under 4 meV more in the first or 8 meV in the second, and that gain is counted. One that runs out of steps may have up to 50 meV left. The size correction (after Kumagai and Oba) uses a static permittivity of 9.8 to 15.7 by axis. Of two sites it is on the one that is lowest at a charge of −2, by 0.32 eV in PBEsol. Its other charges were started only there, and on another site its levels may differ.", "The band edges are HSE06's, by our DFT code, 7.0 eV apart. Aligned by the mean electrostatic potential, HSE06's valence-band top lies 0.82 eV below r²SCAN's, and its conduction-band bottom 0.28 eV above r²SCAN's, whose gap is 5.90 eV with the supercell's settings. Unless it is said below, a deep level stays put while those edges move, so its depth changes by that edge's shift.", "The defect's levels aren't settled, since at a charge of +4 the whole cell rearranged. Started from the same rearrangement, the perfect supercell gains nothing that matters in PBEsol, so the rearrangement is the defect's own, and reaches too far for this cell.", "The study goes on without counting those runs of the defect, so none of the numbers below is settled. As the Fermi level rises through the gap, the defect's charge goes from +4 to +2, then +1, then 0, then −1, then −2. (+4/+2) lies 1.47 eV above the valence-band top and 5.53 eV below the conduction-band bottom. It takes more than one electron at once (negative U), and there the charge +3 lies 0.28 eV higher. (+2/+1) lies 2.04 eV above the valence-band top and 4.96 eV below the conduction-band bottom. (+1/0) lies 2.91 eV above the valence-band top and 4.09 eV below the conduction-band bottom. (0/−1) lies 4.08 eV above the valence-band top and 2.92 eV below the conduction-band bottom. (−1/−2) lies 4.65 eV above the valence-band top and 2.35 eV below the conduction-band bottom.", "At a charge of −2, it has 1 P at 1.64 Å, where O had 1 P at 1.54 Å. At a charge of −1, with one unpaired electron and 70% of the atoms' spin on one C, it has 1 P at 1.69 Å, where O had 1 P at 1.54 Å. At a charge of 0, with two unpaired electrons and 74% of the atoms' spin on one C, it has 1 P at 1.75 Å, where O had 1 P at 1.54 Å. At a charge of +1, with one unpaired electron and 69% of the atoms' spin on one C, it has 1 O at 1.49 Å and 1 P at 1.79 Å, where O had 1 P at 1.54 Å, and lies 0.8 Å off the site, and one O atom has moved 0.9 Å towards the defect's site. At a charge of +2, it has 1 O at 1.33 Å, where O had 1 P at 1.54 Å (of which 1 P is now 1.83 Å away), and lies 0.9 Å off the site, and one O atom has moved 1.1 Å towards the defect's site.", "Formation energy, not settled: 3.77 eV with the Fermi level in mid-gap (−4.13 eV at the valence-band top and −1.51 eV at the conduction-band bottom), under the conditions of growth that favour the defect most, with chemical potentials, counted from the elements at 0 K, of 0.00 eV for C and −4.33 eV for O, in equilibrium with elemental C, solid Ba₅P₄ from the Materials Project and solid Ba₄P₂O from the Materials Project. Where the energy is below zero, the defect would form until it had moved the Fermi level.", "At a charge of −1 the defect can capture a hole from the valence-band top, which frees 4.08 eV. Its luminescence isn't settled, since its levels aren't, so these numbers are only for information. The atoms then move, by 3.4 amu^½ Å in mass-weighted distance, and give 1.14 eV to phonons, so the emission peaks at 2.94 eV. Of that relaxation, 0.52 eV is the correction for the cell's size, mostly for the ions' polarisation beyond it. The motion and its forces are only those within the cell. By the forces that set off that motion, the phonons' mean energy is 71 meV, and so the Huang–Rhys factor is 16. That makes the band 0.67 eV wide at half its height in the cold, and 0.71 eV at 300 K. The two states' parabolas cross 1.9 eV up, which is the classical barrier to capture without light. Any error in HSE06's gap passes into these energies.", "At a charge of +4 at least one starting structure didn't settle, or rearranged the whole cell, and is left out.", "These further numbers aren't settled. Another state at a charge of +4 isn't counted, since the whole cell rearranged. If it is counted, then by r²SCAN's own states, at +4, +3, +2, +1, 0, −1 and −2, (+4/+1) lies 2.22 eV above the valence-band top.", "No charge more positive than +4 was calculated, though it may reach one, so a level may be missing, and the formation energy too high. Each charge's spin was chosen at a k-point that splits degenerate levels, and in PBEsol unless another came close there, so a higher one may be the true one. Only the nearest neighbours are listed, so longer bonds may be left out."]}, "run_times": {"this_property": ["Our DFT code, r²SCAN single point (13 atoms, 4×4×4 k-mesh): 9 s on 4 vCPUs (AMD EPYC).", "Our DFT code, HSE06 single point with band energies (13 atoms, 36 k-points, bands at 4 k-points): 43 s on 16 vCPUs (AMD EPYC).", "Our DFT code, r²SCAN single point with band energies (13 atoms, 108 k-points, bands at 4 k-points): 7 s on 4 vCPUs (AMD EPYC).", "Our DFT code, r²SCAN DFPT Γ-point phonons, permittivity and Born charges with their ground state (13 atoms, 4×4×4 k-mesh, further k-points of its own for the field's response): 19 s on 16 vCPUs (AMD EPYC).", "pydefect, finite-size charge corrections, 29 runs: 2 to 3 s each on 4 vCPUs (AMD EPYC), summing to 79 s.", "Its runs, timed or not, include those on the perfect crystal, and any on an element, but not those behind its hull of competing phases."]}}